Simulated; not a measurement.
{"formula": "C9H11Br2NO5", "space_group": "P-1", "property": "effective masses", "method": {"name": "r²SCAN+rVV10 without spin–orbit coupling or phonons, as the bare bands' conductivity masses, averaged over each edge's carriers at 300 K", "program": "The DFT code and BoltzTraP2 26.3.1"}, "notes": ["A carrier's mass is the harmonic mean over directions.", "The distance to the next band is the least at one k-point, among the states within 0.1 eV of the edge.", "A density-of-states mass gives the effective density of states at 300 K, and can lie under the conductivity mass where a band isn't parabolic.", "Values are capped at 50 mₑ. A heavier mass is only rough, and the interpolation's noise can make it far too light.", "Coordinates of k are in the reciprocal axes of the conventional cell.", "The remaining notes are on the crystal's structure and ground state.", "In a crystal of molecules, the gap in r²SCAN+rVV10 was typically 35 to 45% narrower than by G₀W₀ in our tests."], "values": {"electron_mass_mₑ": 12, "electron_masses_by_direction_mₑ": {"at 5° from b": 4.9, "at 10° from the normal to the bc plane": 22, "normal to the ab plane": "over 50"}, "electron_density_of_states_mass_mₑ": 7.8, "effective_density_of_conduction_states_at_300_K_per_cm3": 5.5e+20, "conduction_bottom_at": "zone-boundary point k = (0.5, 0.5, 0.5)", "distance_to_the_next_conduction_band_eV": 0.15, "hole_mass_mₑ": 4.2, "hole_masses_by_direction_mₑ": {"at 5° from b": 1.6, "at 22° from [1−11]": 17, "at 21° from [10−1]": 22}, "hole_density_of_states_mass_mₑ": 6.0, "effective_density_of_valence_states_at_300_K_per_cm3": 3.7e+20, "valence_top_at": "zone-boundary point k = (0.5, 0, 0.5)", "distance_to_the_next_valence_band_eV": 0.04}, "structure": {"cell": {"a": 6.574, "b": 7.571, "c": 12.126, "alpha": 87.52, "beta": 81.21, "gamma": 69.87}, "sites": [["C", "2i", 0.0001, 0.2851, 0.1742], ["C", "2i", 0.1123, 0.4549, 0.682], ["C", "2i", 0.1503, 0.5164, 0.7957], ["C", "2i", 0.1973, 0.2412, 0.6825], ["C", "2i", 0.2011, 0.0747, 0.0292], ["C", "2i", 0.2907, 0.4956, 0.5981], ["C", "2i", 0.3974, 0.4903, 0.7744], ["C", "2i", 0.4483, 0.1905, 0.6729], ["C", "2i", 0.4788, 0.3865, 0.6626], ["H", "2i", 0.0564, 0.48, 0.3327], ["H", "2i", 0.1214, 0.426, 0.8646], ["H", "2i", 0.1306, 0.1782, 0.755], ["H", "2i", 0.1428, 0.962, 0.0622], ["H", "2i", 0.2225, 0.0759, 0.9386], ["H", "2i", 0.2673, 0.6448, 0.5891], ["H", "2i", 0.3075, 0.433, 0.5164], ["H", "2i", 0.3548, 0.0588, 0.0583], ["H", "2i", 0.3238, 0.9836, 0.2458], ["H", "2i", 0.3552, 0.6227, 0.3719], ["H", "2i", 0.4675, 0.8881, 0.4041], ["O", "2i", 0.0431, 0.2562, 0.065], ["O", "2i", 0.0748, 0.1688, 0.2431], ["O", "2i", 0.2746, 0.6629, 0.1556], ["O", "2i", 0.4253, 0.3654, 0.9561], ["O", "2i", 0.4815, 0.9142, 0.2329], ["N", "2i", 0.4738, 0.6131, 0.1329], ["Br", "2i", 0.1138, 0.1407, 0.5555], ["Br", "2i", 0.455, 0.7301, 0.7665]], "relaxed_in": "r²SCAN+rVV10", "starting_structure": "a measured one from the Crystallography Open Database"}, "ground_state": {"method": "r²SCAN+rVV10", "program": "dft", "energy_above_hull_meV_per_atom": 372, "magnetic_order": "none"}, "notes_on_the_results": {"notes": ["Electrons, whose edge lies at the zone-boundary point k = (0.5, 0.5, 0.5): 4.91 mₑ at 5° from b, 21.7 at 10° from the normal to the bc plane and 290 normal to the ab plane, with a harmonic mean of 11.8. Their density-of-states mass, with all bands and valleys, is 7.84 mₑ. At the edge's own wavevector, the next band lies 0.19 eV higher. Among the states within 0.1 eV of the edge, that vertical distance falls to about 0.15 eV."], "on_the_method": {"known_error": "We have no test on crystals of molecules or on bands as narrow as its electrons' and holes', whose masses depend strongly on the functional, and whose real carriers often hop as small polarons."}}, "run_times": {"this_property": ["r²SCAN+rVV10 single point with band energies, 5 runs (56 atoms, 18 k-points): from 8 s (bands at 1 k-point) to 68 s (bands at 320 k-points) on 16 vCPUs (AMD EPYC), summing to 3.0 min.", "BoltzTraP2, band interpolation and Boltzmann transport (56 atoms, 6 bands, 312 irreducible k-points): 3 s on 4 vCPUs (Intel Xeon).", "Together these used 49 vCPU-minutes."]}}